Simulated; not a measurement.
{"material": "amorphous Zr₀.₆Si₀.₄O₂ on InGaAs₂", "family": "amorphous insulators on silicon, germanium and other cubic channels", "design": {"channel": "InGaAs2", "host": "Zr", "guest": "Si", "share": 0.4, "nitrogen": 0}, "what": "one periodic stack of amorphous Zr₀.₆Si₀.₄O₂ and InGaAs₂(001), with two interfaces", "formula": "Ga24In24Zr30As40O112Si20", "method": "A stack is periodic, with two abrupt interfaces on InGaAs₂(001), and has no native oxide, interlayer, hydrogen or fixed charge. Both of the channel's faces end in Ga and In. The insulator has just enough extra anions to take the electrons of the faces' cut bonds. The channel is an unstrained, ordered cell of eight atoms, and not a random alloy. The insulator was melted and quenched between the faces by the learned potential PET-MAD, with every mass set to 25 u, under restraints that keep the channel whole, its back bonds free of anions, the anions apart and the film unpolarised. Then r²SCAN relaxed it for up to about eight steps at one k-point, with the channel's inner planes held, and lined up the two sides by the potentials at their atoms. The insulator's edges are medians over 6 cells of the glass alone, which PET-MAD quenched and r²SCAN relaxed. They are from PBE0 with 1/ε∞ of exact exchange, in one snapshot of PET-MAD's zero-point and 300 K vibrations. The channel's edges are HSE06's at r²SCAN's lattice, with the valence edge raised as spin–orbit coupling raises r²SCAN's. The code is our DFT code, but for the channel's lattice and spin–orbit shift and the glass's ε∞, which are VASP's.", "check_against_measurements": {"summary": "This method failed its check, against internal photoemission from one group on 12 channels and photoemission from seven groups on silicon. Between channels, a change in the insulator's conduction edge over the channel's valence edge was 0.68 eV off (root mean square), where 0.5 was allowed and predicting no change gives 0.70. A change of insulator was 0.69 eV off for electrons, against 0.64, and 0.87 for holes, against 0.92. Without silica, both were about twice as far off as predicting no change. Against internal photoemission, the conduction edges of insulators other than silica lay 0.5 eV too low on silicon, on average, and 0.5 eV too high on germanium. Barriers for holes were 0.7 eV too high on average, and Al₂O₃'s and HfO₂'s on silicon 0.9 to 2.3 eV too high. Nine of the alloy channels weren't compared, SiGe among them. The channel's gap, which the barrier for electrons subtracts, is unchecked, as are the density, the permittivity and the bonds.", "properties": {}}, "caveats": ["The potential feels no long-range field, and it sets where the ions near the interface end up, and so the interface's dipole. Melting eight pairs again in r²SCAN moved their mean barriers by up to 0.7 eV, and the standard errors leave that out.", "A stack has a gap if r²SCAN gives it over 0.3 eV at its one k-point. The others are averaged in, and the mean is unsound if they are the majority.", "By our own rule, a cell is partly crystallised if its cations' strongest Bragg peak is over half a perfect crystal's. Glassy ones have 0.15 to 0.4 of it, and some lie between.", "The hybrid's gaps of these glasses can miss those of real films by about 2 eV either way. Silica's is 9.9 eV against a measured 8.9 (Afanas'ev and Stesmans, 2000)."], "this_stack": {"electron_barrier_ev": 2.421, "hole_barrier_ev": 3.785, "r2scan_gap_at_one_k_point_ev": 1.367}, "mean_of_all_stacks": {"electron_barrier_ev": 3.076, "hole_barrier_ev": 3.131, "percent_with_a_gap": 100.0}, "partly_crystallised": false, "strongest_bragg_peak_of_the_cations": 0.173, "mean_atom_of_the_channel_faces": {"bonds_to_insulator_anions": 2.312, "bonds_to_insulator_cations": 0.062, "bonds_along_the_face": 0.0, "share_with_under_four_bonds": 0.0}, "largest_force_left_ev_angstrom": 0.205, "quench_ps": 13.8, "structure_from_learned_potential": {"lattice_angstrom": [[11.782, 0.0, 0.0], [0.0, 11.782, 0.0], [0.0, 0.0, 33.024]], "sites_fractional": [["Ga", 0.9911, 0.9697, 0.4477], ["In", 0.2859, 0.2966, 0.4463], ["Ga", 0.0257, 0.5348, 0.4461], ["In", 0.2799, 0.7532, 0.4367], ["Ga", 0.5076, 0.9906, 0.4378], ["In", 0.7129, 0.2126, 0.443], ["Ga", 0.474, 0.5517, 0.4578], ["In", 0.7433, 0.7416, 0.4612], ["As", 0.1167, 0.382, 0.4037], ["As", 0.389, 0.1349, 0.403], ["As", 0.1203, 0.8712, 0.4013], ["As", 0.3966, 0.6175, 0.393], ["As", 0.6051, 0.3759, 0.4059], ["As", 0.8915, 0.1192, 0.4058], ["As", 0.6336, 0.8652, 0.401], ["As", 0.8801, 0.6332, 0.4052], ["Ga", 0.0013, 0.2493, 0.3589], ["In", 0.2515, 0.0064, 0.3579], ["Ga", 0.9953, 0.7476, 0.3575], ["In", 0.2455, 0.4961, 0.3549], ["Ga", 0.5068, 0.2566, 0.3569], ["In", 0.7573, 0.0019, 0.3573], ["Ga", 0.5113, 0.7555, 0.3552], ["In", 0.7489, 0.4947, 0.3606], ["As", 0.1151, 0.125, 0.3122], ["As", 0.385, 0.375, 0.3122], ["As", 0.1151, 0.625, 0.3122], ["As", 0.385, 0.875, 0.3122], ["As", 0.6151, 0.125, 0.3122], ["As", 0.885, 0.375, 0.3122], ["As", 0.6151, 0.625, 0.3122], ["As", 0.885, 0.875, 0.3122], ["Ga", 0.0, 0.0, 0.2676], ["In", 0.25, 0.25, 0.2676], ["Ga", 0.0, 0.5, 0.2676], ["In", 0.25, 0.75, 0.2676], ["Ga", 0.5, 0.0, 0.2676], ["In", 0.75, 0.25, 0.2676], ["Ga", 0.5, 0.5, 0.2676], ["In", 0.75, 0.75, 0.2676], ["As", 0.1151, 0.375, 0.223], ["As", 0.385, 0.125, 0.223], ["As", 0.1151, 0.875, 0.223], ["As", 0.385, 0.625, 0.223], ["As", 0.6151, 0.375, 0.223], ["As", 0.885, 0.125, 0.223], ["As", 0.6151, 0.875, 0.223], ["As", 0.885, 0.625, 0.223], ["Ga", 0.0, 0.25, 0.1784], ["In", 0.25, 0.0, 0.1784], ["Ga", 0.0, 0.75, 0.1784], ["In", 0.25, 0.5, 0.1784], ["Ga", 0.5, 0.25, 0.1784], ["In", 0.75, 0.0, 0.1784], ["Ga", 0.5, 0.75, 0.1784], ["In", 0.75, 0.5, 0.1784], ["As", 0.1151, 0.125, 0.1338], ["As", 0.385, 0.375, 0.1338], ["As", 0.1151, 0.625, 0.1338], ["As", 0.385, 0.875, 0.1338], ["As", 0.6151, 0.125, 0.1338], ["As", 0.885, 0.375, 0.1338], ["As", 0.6151, 0.625, 0.1338], ["As", 0.885, 0.875, 0.1338], ["Ga", 0.9963, 0.0048, 0.0929], ["In", 0.2359, 0.2625, 0.0892], ["Ga", 0.0021, 0.5032, 0.0866], ["In", 0.2546, 0.7469, 0.0863], ["Ga", 0.4973, 0.9992, 0.0872], ["In", 0.7514, 0.2497, 0.0905], ["Ga", 0.496, 0.5083, 0.0883], ["In", 0.7485, 0.753, 0.0876], ["As", 0.1163, 0.3867, 0.0379], ["As", 0.3788, 0.1411, 0.0475], ["As", 0.1205, 0.8958, 0.0502], ["As", 0.3789, 0.6164, 0.0362], ["As", 0.6351, 0.3975, 0.0499], ["As", 0.8819, 0.1195, 0.0483], ["As", 0.6098, 0.8686, 0.0406], ["As", 0.8997, 0.6446, 0.0411], ["Ga", 0.9858, 0.2489, 0.0025], ["In", 0.2292, 0.0357, 0.0027], ["Ga", 0.9976, 0.8069, 0.001], ["In", 0.2874, 0.4658, 0.9792], ["Ga", 0.5002, 0.2849, 0.0136], ["In", 0.7606, 0.9889, 0.0013], ["Ga", 0.5169, 0.7231, 0.9919], ["In", 0.7476, 0.5379, 0.9995], ["O", 0.629, 0.0747, 0.6718], ["O", 0.6004, 0.5339, 0.8708], ["O", 0.4564, 0.7425, 0.5715], ["Si", 0.1818, 0.6819, 0.654], ["Zr", 0.9701, 0.8346, 0.6247], ["Zr", 0.8141, 0.0411, 0.788], ["O", 0.2949, 0.636, 0.634], ["O", 0.2313, 0.3552, 0.8505], ["O", 0.5831, 0.6514, 0.476], ["O", 0.2849, 0.9569, 0.6044], ["Zr", 0.9332, 0.5321, 0.6277], ["Zr", 0.5726, 0.918, 0.814], ["O", 0.3037, 0.5513, 0.5602], ["Si", 0.4578, 0.3663, 0.5283], ["O", 0.2553, 0.1129, 0.5395], ["O", 0.6447, 0.8396, 0.6083], ["O", 0.8411, 0.8293, 0.8935], ["O", 0.86, 0.8147, 0.7602], ["O", 0.2967, 0.5419, 0.7559], ["O", 0.6525, 0.9865, 0.7609], ["Zr", 0.4909, 0.9003, 0.6014], ["O", 0.0787, 0.9957, 0.6431], ["O", 0.8468, 0.6916, 0.514], ["Zr", 0.652, 0.4205, 0.6014], ["Si", 0.2119, 0.9483, 0.6455], ["Si", 0.5669, 0.1627, 0.6398], ["O", 0.0775, 0.1945, 0.8143], ["O", 0.9652, 0.9803, 0.8043], ["Si", 0.8068, 0.1899, 0.8647], ["O", 0.8821, 0.8811, 0.9785], ["O", 0.577, 0.906, 0.8803], ["O", 0.5215, 0.462, 0.5557], ["Zr", 0.2934, 0.6302, 0.8857], ["O", 0.7424, 0.1364, 0.5491], ["Si", 0.1372, 0.2343, 0.9382], ["O", 0.0223, 0.4854, 0.6853], ["Zr", 0.5445, 0.4717, 0.9242], ["O", 0.1751, 0.5762, 0.8494], ["O", 0.4174, 0.8771, 0.462], ["O", 0.4248, 0.7629, 0.7313], ["O", 0.8393, 0.3, 0.8912], ["O", 0.5588, 0.7626, 0.8018], ["O", 0.0447, 0.6779, 0.5356], ["Zr", 0.7148, 0.9623, 0.7009], ["Si", 0.8364, 0.6752, 0.759], ["O", 0.1622, 0.3697, 0.7286], ["O", 0.3703, 0.6554, 0.4876], ["O", 0.0459, 0.3344, 0.945], ["O", 0.7581, 0.6261, 0.7962], ["O", 0.2651, 0.8091, 0.5256], ["Si", 0.8075, 0.2554, 0.5368], ["Si", 0.2356, 0.2488, 0.5404], ["O", 0.6315, 0.6047, 0.6014], ["O", 0.4311, 0.4087, 0.708], ["O", 0.606, 0.6011, 0.9666], ["Zr", 0.3283, 0.2384, 0.8823], ["Si", 0.8076, 0.337, 0.9378], ["O", 0.9906, 0.3604, 0.6234], ["O", 0.4766, 0.4343, 0.6317], ["Zr", 0.2043, 0.2786, 0.7825], ["O", 0.2693, 0.0032, 0.6859], ["O", 0.4394, 0.8588, 0.6579], ["O", 0.4569, 0.2225, 0.6613], ["O", 0.8441, 0.0618, 0.7281], ["O", 0.1726, 0.6474, 0.7006], ["O", 0.9951, 0.7679, 0.8386], ["Zr", 0.0183, 0.5052, 0.9229], ["Zr", 0.9903, 0.0415, 0.6951], ["O", 0.7536, 0.3654, 0.56], ["Si", 0.022, 0.3422, 0.575], ["O", 0.1918, 0.2916, 0.4973], ["O", 0.3936, 0.655, 0.837], ["O", 0.2128, 0.1515, 0.7423], ["O", 0.0701, 0.8828, 0.575], ["O", 0.4041, 0.941, 0.8374], ["O", 0.181, 0.54, 0.9347], ["O", 0.5681, 0.1712, 0.9853], ["O", 0.3155, 0.9734, 0.7674], ["O", 0.7324, 0.9512, 0.831], ["O", 0.1005, 0.9573, 0.7349], ["Zr", 0.0553, 0.0724, 0.8501], ["Si", 0.4031, 0.4471, 0.7536], ["O", 0.2501, 0.9639, 0.9436], ["Zr", 0.107, 0.5361, 0.7385], ["O", 0.8115, 0.1928, 0.8158], ["Zr", 0.9602, 0.8336, 0.5247], ["O", 0.4754, 0.3111, 0.8966], ["O", 0.2691, 0.7966, 0.901], ["O", 0.8528, 0.5866, 0.5737], ["O", 0.1464, 0.1596, 0.8966], ["Si", 0.9387, 0.5788, 0.5328], ["O", 0.9469, 0.5021, 0.4925], ["O", 0.7782, 0.6306, 0.7178], ["O", 0.0256, 0.1975, 0.6866], ["O", 0.0577, 0.6631, 0.6298], ["O", 0.1704, 0.8193, 0.654], ["O", 0.1243, 0.7821, 0.9672], ["O", 0.7705, 0.4893, 0.6457], ["O", 0.1881, 0.7474, 0.7797], ["Zr", 0.4832, 0.7851, 0.5096], ["Zr", 0.6994, 0.6459, 0.6647], ["O", 0.8428, 0.7081, 0.6383], ["O", 0.5339, 0.0806, 0.601], ["O", 0.6679, 0.3416, 0.9376], ["O", 0.3975, 0.551, 0.9226], ["O", 0.874, 0.9305, 0.6665], ["O", 0.3508, 0.3149, 0.553], ["O", 0.4856, 0.9504, 0.5396], ["O", 0.5383, 0.2553, 0.5235], ["Si", 0.1689, 0.8568, 0.9304], ["O", 0.8888, 0.0814, 0.8785], ["Si", 0.1298, 0.4496, 0.8416], ["O", 0.2646, 0.289, 0.9386], ["O", 0.3118, 0.1437, 0.8267], ["O", 0.8497, 0.2535, 0.973], ["Zr", 0.2016, 0.9547, 0.5453], ["O", 0.8501, 0.4677, 0.9473], ["O", 0.4679, 0.8221, 0.9516], ["O", 0.1453, 0.2838, 0.5759], ["O", 0.5057, 0.523, 0.7741], ["O", 0.6555, 0.8031, 0.5211], ["O", 0.8055, 0.2707, 0.4893], ["O", 0.1031, 0.4338, 0.7942], ["O", 0.8792, 0.881, 0.4725], ["O", 0.522, 0.65, 0.668], ["O", 0.179, 0.9634, 0.831], ["O", 0.073, 0.9562, 0.4997], ["Si", 0.9674, 0.7835, 0.8861], ["Zr", 0.5845, 0.0989, 0.5345], ["Zr", 0.417, 0.9167, 0.9077], ["Zr", 0.7422, 0.9607, 0.8939], ["O", 0.4273, 0.0924, 0.9093], ["Zr", 0.2207, 0.6424, 0.5217], ["O", 0.4502, 0.3922, 0.9764], ["O", 0.365, 0.341, 0.7804], ["O", 0.939, 0.2546, 0.5529], ["Zr", 0.3439, 0.6943, 0.7783], ["Si", 0.407, 0.3524, 0.6634], ["O", 0.6317, 0.8113, 0.6972], ["O", 0.8636, 0.8461, 0.5757], ["Zr", 0.5995, 0.601, 0.8163], ["Zr", 0.5756, 0.1778, 0.9278], ["O", 0.1561, 0.613, 0.4648], ["O", 0.6815, 0.1436, 0.8779], ["Zr", 0.1102, 0.3354, 0.6719], ["O", 0.604, 0.0747, 0.473], ["O", 0.021, 0.4336, 0.8701], ["O", 0.0187, 0.4785, 0.5643], ["Zr", 0.728, 0.7296, 0.5697], ["O", 0.9848, 0.6669, 0.9102], ["O", 0.6883, 0.0317, 0.9448], ["O", 0.647, 0.2651, 0.6258], ["O", 0.4203, 0.4144, 0.4828], ["Si", 0.3002, 0.009, 0.8154], ["Zr", 0.4282, 0.5858, 0.5997], ["O", 0.9746, 0.64, 0.7619], ["Si", 0.4951, 0.7716, 0.6896], ["O", 0.0597, 0.8856, 0.9008], ["Zr", 0.0303, 0.8198, 0.7847], ["Si", 0.2282, 0.0203, 0.7323], ["O", 0.1068, 0.1533, 0.9774], ["O", 0.2718, 0.3476, 0.6542]]}, "structure_after_r2scan": {"lattice_angstrom": [[11.782, 0.0, 0.0], [0.0, 11.782, 0.0], [0.0, 0.0, 33.024]], "sites_fractional": [["Ga", 0.9824, 0.9681, 0.4482], ["In", 0.2781, 0.2932, 0.4468], ["Ga", 0.019, 0.5329, 0.4458], ["In", 0.2716, 0.7519, 0.4364], ["Ga", 0.4989, 0.9866, 0.4378], ["In", 0.7018, 0.2054, 0.4421], ["Ga", 0.4639, 0.5482, 0.4582], ["In", 0.7317, 0.7375, 0.4602], ["As", 0.1116, 0.3795, 0.4038], ["As", 0.3833, 0.1337, 0.4034], ["As", 0.1135, 0.8707, 0.4016], ["As", 0.3914, 0.6182, 0.3932], ["As", 0.5993, 0.373, 0.4058], ["As", 0.8865, 0.1196, 0.4065], ["As", 0.6273, 0.8637, 0.401], ["As", 0.8754, 0.6332, 0.4049], ["Ga", 0.9984, 0.2475, 0.3587], ["In", 0.2485, 0.0034, 0.3582], ["Ga", 0.9934, 0.7457, 0.3573], ["In", 0.2429, 0.4937, 0.3553], ["Ga", 0.5031, 0.2539, 0.3567], ["In", 0.7552, 0.9998, 0.3577], ["Ga", 0.5077, 0.7532, 0.355], ["In", 0.7463, 0.4922, 0.361], ["As", 0.1151, 0.125, 0.3122], ["As", 0.385, 0.375, 0.3122], ["As", 0.1151, 0.625, 0.3122], ["As", 0.385, 0.875, 0.3122], ["As", 0.6151, 0.125, 0.3122], ["As", 0.885, 0.375, 0.3122], ["As", 0.6151, 0.625, 0.3122], ["As", 0.885, 0.875, 0.3122], ["Ga", 0.0, 0.0, 0.2676], ["In", 0.25, 0.25, 0.2676], ["Ga", 0.0, 0.5, 0.2676], ["In", 0.25, 0.75, 0.2676], ["Ga", 0.5, 0.0, 0.2676], ["In", 0.75, 0.25, 0.2676], ["Ga", 0.5, 0.5, 0.2676], ["In", 0.75, 0.75, 0.2676], ["As", 0.1151, 0.375, 0.223], ["As", 0.385, 0.125, 0.223], ["As", 0.1151, 0.875, 0.223], ["As", 0.385, 0.625, 0.223], ["As", 0.6151, 0.375, 0.223], ["As", 0.885, 0.125, 0.223], ["As", 0.6151, 0.875, 0.223], ["As", 0.885, 0.625, 0.223], ["Ga", 0.0, 0.25, 0.1784], ["In", 0.25, 0.0, 0.1784], ["Ga", 0.0, 0.75, 0.1784], ["In", 0.25, 0.5, 0.1784], ["Ga", 0.5, 0.25, 0.1784], ["In", 0.75, 0.0, 0.1784], ["Ga", 0.5, 0.75, 0.1784], ["In", 0.75, 0.5, 0.1784], ["As", 0.1151, 0.125, 0.1338], ["As", 0.385, 0.375, 0.1338], ["As", 0.1151, 0.625, 0.1338], ["As", 0.385, 0.875, 0.1338], ["As", 0.6151, 0.125, 0.1338], ["As", 0.885, 0.375, 0.1338], ["As", 0.6151, 0.625, 0.1338], ["As", 0.885, 0.875, 0.1338], ["Ga", 0.9988, 0.002, 0.093], ["In", 0.2359, 0.2614, 0.0889], ["Ga", 0.0015, 0.5026, 0.0865], ["In", 0.256, 0.7444, 0.0865], ["Ga", 0.4969, 0.9983, 0.0874], ["In", 0.7506, 0.2501, 0.0907], ["Ga", 0.4956, 0.5075, 0.0882], ["In", 0.7478, 0.753, 0.0875], ["As", 0.1103, 0.3816, 0.0365], ["As", 0.3758, 0.1359, 0.0467], ["As", 0.1188, 0.8897, 0.0495], ["As", 0.3748, 0.6104, 0.0358], ["As", 0.6317, 0.3944, 0.049], ["As", 0.8761, 0.1118, 0.0494], ["As", 0.6044, 0.8632, 0.0402], ["As", 0.8978, 0.642, 0.0406], ["Ga", 0.9793, 0.2369, 0.0043], ["In", 0.2257, 0.0297, 0.0021], ["Ga", 0.9929, 0.8021, 0.0003], ["In", 0.2786, 0.4596, 0.9794], ["Ga", 0.4949, 0.2814, 0.0132], ["In", 0.7566, 0.9818, 0.0015], ["Ga", 0.5129, 0.7148, 0.9916], ["In", 0.7454, 0.5328, 0.9997], ["O", 0.6314, 0.0662, 0.6731], ["O", 0.5941, 0.5201, 0.8706], ["O", 0.4422, 0.7337, 0.5742], ["Si", 0.1788, 0.658, 0.6566], ["Zr", 0.9498, 0.8215, 0.6235], ["Zr", 0.8112, 0.0367, 0.7895], ["O", 0.271, 0.5723, 0.6383], ["O", 0.2203, 0.3391, 0.8505], ["O", 0.5728, 0.647, 0.4768], ["O", 0.2741, 0.9495, 0.6058], ["Zr", 0.9235, 0.5245, 0.6281], ["Zr", 0.5688, 0.9086, 0.8145], ["O", 0.291, 0.5501, 0.5599], ["Si", 0.4458, 0.3607, 0.529], ["O", 0.2422, 0.1083, 0.5403], ["O", 0.6357, 0.8223, 0.6106], ["O", 0.835, 0.8198, 0.8927], ["O", 0.8522, 0.7891, 0.7593], ["O", 0.2797, 0.5208, 0.7534], ["O", 0.6514, 0.9791, 0.7615], ["Zr", 0.4845, 0.8901, 0.6031], ["O", 0.0786, 0.9241, 0.651], ["O", 0.836, 0.6859, 0.5127], ["Zr", 0.6414, 0.4105, 0.6021], ["Si", 0.2198, 0.9129, 0.6488], ["Si", 0.5665, 0.1507, 0.6408], ["O", 0.0649, 0.1759, 0.8163], ["O", 0.9559, 0.9623, 0.8059], ["Si", 0.8023, 0.1832, 0.8656], ["O", 0.881, 0.8803, 0.9766], ["O", 0.5728, 0.8979, 0.8804], ["O", 0.5075, 0.4562, 0.5569], ["Zr", 0.2904, 0.6214, 0.8843], ["O", 0.7339, 0.1334, 0.5468], ["Si", 0.1304, 0.224, 0.9381], ["O", 0.017, 0.4716, 0.6814], ["Zr", 0.5396, 0.4646, 0.9254], ["O", 0.1858, 0.5617, 0.8432], ["O", 0.4112, 0.8721, 0.4625], ["O", 0.4158, 0.7501, 0.7329], ["O", 0.8369, 0.2938, 0.8915], ["O", 0.5711, 0.7535, 0.8035], ["O", 0.0333, 0.6763, 0.5361], ["Zr", 0.7101, 0.95, 0.7027], ["Si", 0.8246, 0.6504, 0.7576], ["O", 0.1341, 0.3418, 0.7267], ["O", 0.3597, 0.652, 0.4878], ["O", 0.0425, 0.3272, 0.942], ["O", 0.7442, 0.599, 0.7935], ["O", 0.2554, 0.8079, 0.5265], ["Si", 0.7955, 0.2542, 0.5346], ["Si", 0.223, 0.2442, 0.5407], ["O", 0.6201, 0.5934, 0.6021], ["O", 0.4221, 0.392, 0.7081], ["O", 0.6034, 0.5942, 0.9662], ["Zr", 0.3231, 0.2264, 0.8828], ["Si", 0.8032, 0.3292, 0.9382], ["O", 0.9726, 0.349, 0.6223], ["O", 0.4682, 0.4193, 0.6323], ["Zr", 0.1865, 0.2581, 0.7826], ["O", 0.2587, 0.985, 0.6885], ["O", 0.4454, 0.8707, 0.6624], ["O", 0.4553, 0.2079, 0.6621], ["O", 0.8471, 0.0447, 0.7293], ["O", 0.1516, 0.6396, 0.7039], ["O", 0.9897, 0.7495, 0.8396], ["Zr", 0.0143, 0.4961, 0.9231], ["Zr", 0.9885, 0.0179, 0.695], ["O", 0.7419, 0.3616, 0.5593], ["Si", 0.0084, 0.3373, 0.5743], ["O", 0.1806, 0.2867, 0.4973], ["O", 0.3943, 0.649, 0.8349], ["O", 0.183, 0.1279, 0.7431], ["O", 0.0513, 0.8823, 0.575], ["O", 0.3995, 0.9295, 0.8382], ["O", 0.1804, 0.5304, 0.9307], ["O", 0.5642, 0.1672, 0.9855], ["O", 0.3083, 0.9616, 0.7686], ["O", 0.7268, 0.9499, 0.8319], ["O", 0.0914, 0.9294, 0.7373], ["Zr", 0.0494, 0.0533, 0.8528], ["Si", 0.3875, 0.4281, 0.7534], ["O", 0.244, 0.9549, 0.9431], ["Zr", 0.0908, 0.5131, 0.737], ["O", 0.8061, 0.1881, 0.8167], ["Zr", 0.946, 0.831, 0.524], ["O", 0.4682, 0.3013, 0.8965], ["O", 0.2641, 0.7866, 0.9006], ["O", 0.843, 0.5834, 0.5731], ["O", 0.1379, 0.1457, 0.8973], ["Si", 0.9288, 0.5765, 0.5324], ["O", 0.9434, 0.4981, 0.4929], ["O", 0.7674, 0.6114, 0.7153], ["O", 0.0307, 0.1622, 0.6734], ["O", 0.0521, 0.6677, 0.6325], ["O", 0.2403, 0.7798, 0.6537], ["O", 0.1196, 0.7717, 0.9667], ["O", 0.7615, 0.4806, 0.6444], ["O", 0.1769, 0.7347, 0.7808], ["Zr", 0.4704, 0.7801, 0.5108], ["Zr", 0.6844, 0.6391, 0.6633], ["O", 0.8309, 0.6959, 0.6382], ["O", 0.5332, 0.0688, 0.6021], ["O", 0.6638, 0.333, 0.9373], ["O", 0.3972, 0.55, 0.9211], ["O", 0.8633, 0.9207, 0.666], ["O", 0.3374, 0.3113, 0.5533], ["O", 0.4779, 0.9427, 0.5415], ["O", 0.5261, 0.249, 0.5251], ["Si", 0.1646, 0.8466, 0.9301], ["O", 0.8828, 0.073, 0.879], ["Si", 0.1267, 0.439, 0.8402], ["O", 0.2594, 0.2753, 0.9385], ["O", 0.3026, 0.1307, 0.8269], ["O", 0.8478, 0.2434, 0.9721], ["Zr", 0.188, 0.9505, 0.5475], ["O", 0.8457, 0.4595, 0.9482], ["O", 0.4633, 0.8135, 0.9515], ["O", 0.1324, 0.2797, 0.5762], ["O", 0.4858, 0.5071, 0.7748], ["O", 0.6427, 0.7973, 0.5218], ["O", 0.7899, 0.2747, 0.4875], ["O", 0.0948, 0.4143, 0.7935], ["O", 0.8684, 0.8784, 0.4716], ["O", 0.504, 0.6511, 0.6658], ["O", 0.1744, 0.948, 0.8329], ["O", 0.0621, 0.9512, 0.5], ["Si", 0.961, 0.7721, 0.8868], ["Zr", 0.5752, 0.0919, 0.5348], ["Zr", 0.4129, 0.9072, 0.9077], ["Zr", 0.7368, 0.9521, 0.8948], ["O", 0.4222, 0.0826, 0.9094], ["Zr", 0.2095, 0.642, 0.5214], ["O", 0.4426, 0.3875, 0.9755], ["O", 0.347, 0.3197, 0.7785], ["O", 0.9285, 0.2531, 0.5494], ["Zr", 0.3275, 0.673, 0.7775], ["Si", 0.4, 0.3352, 0.6638], ["O", 0.6259, 0.7973, 0.6995], ["O", 0.8451, 0.8374, 0.5743], ["Zr", 0.5867, 0.5859, 0.8164], ["Zr", 0.5697, 0.17, 0.9282], ["O", 0.1471, 0.6144, 0.4643], ["O", 0.6777, 0.1374, 0.8791], ["Zr", 0.1018, 0.314, 0.6678], ["O", 0.5939, 0.0708, 0.4733], ["O", 0.0158, 0.4396, 0.8683], ["O", 0.0069, 0.475, 0.5658], ["Zr", 0.7145, 0.7179, 0.5687], ["O", 0.9782, 0.6586, 0.9124], ["O", 0.6794, 0.0222, 0.9452], ["O", 0.6439, 0.2544, 0.626], ["O", 0.411, 0.4097, 0.4833], ["Si", 0.2938, 0.9955, 0.8168], ["Zr", 0.4115, 0.5724, 0.6014], ["O", 0.9606, 0.6105, 0.7615], ["Si", 0.4867, 0.7687, 0.6915], ["O", 0.0541, 0.8753, 0.9005], ["Zr", 0.0173, 0.8016, 0.7849], ["Si", 0.2152, 0.9986, 0.7347], ["O", 0.1, 0.1465, 0.9781], ["O", 0.2654, 0.322, 0.6546]]}, "definitions": "The barrier for holes is the channel's valence edge less the insulator's, and that for electrons is the insulator's conduction edge less the channel's. By our own rule, the glass's valence edge passes over one filled level for every 20 anions, which in oxides usually puts it 0.2 to 0.7 eV under the highest, and with nitrogen can put it further. Its conduction edge passes over up to as many empty levels that are spread over fewer than ten atoms.", "run_times": ["r²SCAN and HSE06 on the channel's crystal in our DFT code (8 atoms): 279 s on 16 vCPUs (AMD EPYC).", "melt, quench and vibrations of the glass with PET-MAD, 6 runs (105 atoms): 1,181 to 1,304 s each on 4 vCPUs (Intel Xeon).", "r²SCAN relaxation of the glass in our DFT code, 6 runs (105 atoms): 92 to 478 s each on 16 vCPUs (AMD EPYC, Intel Xeon).", "levels of the glass in our DFT code, once with HSE06 and twice with dielectric-dependent PBE0, 6 runs (105 atoms): 206 to 408 s each on 16 vCPUs (AMD EPYC, Intel Xeon).", "melt and quench of the insulator on the channel with PET-MAD, 10 runs (250 atoms): 950 to 1,869 s each on 16 vCPUs (AMD EPYC, Intel Xeon).", "r²SCAN relaxation of the stack in our DFT code, 10 runs (250 atoms): 314 to 780 s each on 16 vCPUs (AMD EPYC, Intel Xeon)."]}